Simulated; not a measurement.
{"formula": "La2RuAgN", "space_group": "P4/mmm", "property": "pair of antisites", "of": {"defect": "Ag and Ru on each other's sites", "charge": 0}, "method": {"name": "r²SCAN supercell, relaxed in a fixed cell", "program": "dft", "known_error": "It wasn't checked against measurement; in our tests larger cells changed it by up to 0.52 eV, and may change it by more where the two atoms aren't neighbours or leave their sites."}, "notes": ["Two nearby atoms of unlike elements, from among Ag, La and Ru, were exchanged in a supercell of 60 atoms that repeats every 10.6 Å, and all atoms were relaxed in the fixed cell."], "structure": {"cell": {"a": 5.293, "c": 3.844}, "sites": [["La", "2e", 0, 0.5, 0.5], ["Ru", "1a", 0, 0, 0], ["Ag", "1c", 0.5, 0.5, 0], ["N", "1b", 0, 0, 0.5]], "relaxed_in": "r²SCAN", "starting_structure": "a calculated one from the Alexandria database"}, "values": {"energy_to_exchange_two_nearby_atoms_eV": 2.38}, "ground_state": {"method": "r²SCAN", "program": "dft", "energy_above_hull_meV_per_atom": 60, "magnetic_order": "none"}, "notes_on_the_results": {"notes": ["The cheapest pair that stays exchanged is Ag–Ru (3.74 Å), whose exchange takes 2.38 eV.", "The mean distance to the atoms that were nearest to each site goes from 3.27 to 3.13 Å with Ru on Ag's site (8 La) and from 1.92 to 2.06 Å with Ag on Ru's site (2 N). The only distance that shortens by 0.4 Å or more, to under 3.6 Å, is Ag–Ag, from 3.74 to 3.26 Å.", "A learned potential (PET-OMat) gave DFT its first guesses, and found no other low minimum by pushing the atoms around this pair, leaving aside any in which it goes back. Also relaxed: Ag–La (6.34 Å), 2.02 eV higher; Ag–La (6.22 Å), 2.19 eV higher. Part of that comparison is only on the relaxation's coarser k-points. Ag–La (3.27 Å) doesn't count, since on relaxing one of the two atoms goes back to its own site. Ag–La (6.34 Å), which is much dearer, fails a check, so its own energy is unsure. Of the 24 atoms over 5.3 Å away, it moves 1 by more than the 0.5 Å that is allowed. The largest such move is Ag's 0.72 Å, so the supercell may be too small for it, or the crystal unstable. A further pair was relaxed only with that potential, which puts La–Ru (3.27 Å) higher, though it can misrank them."]}, "run_times": {"this_property": ["The learned potential PET-OMat, relaxations of a supercell with an antisite pair, 2 runs (60 atoms): 41 s (2 defect positions) and 59 s (3 defect positions) on 16 vCPUs.", "r²SCAN relaxation in a fixed cell, 7 runs (60 atoms, 3×3×3 k-mesh): from 77 s (7 steps) to 11 min (18 steps) on 16 vCPUs, summing to 31 min.", "r²SCAN single point, 11 runs (60 atoms): from 73 s (3×3×3 k-mesh, spin-polarised) to 5.9 min (108 k-points) on 16 vCPUs, summing to 30 min.", "r²SCAN single point, 2 runs (5 atoms): 17 s (324 k-points) and 36 s (1,296 k-points) on 4 vCPUs (Intel Xeon).", "Together these used 17 vCPU-hours.", "Its runs, timed or not, include those on the perfect crystal."]}}